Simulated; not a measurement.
{"formula": "YNi", "space_group": "Pnma", "property": "relaxed structure and ground state", "method": {"name": "BEEF-vdW", "program": "VASP 6.6.1", "in_general": "The crystal is relaxed with density functional theory in VASP, a plane-wave PAW code, using BEEF-vdW, a nonlocal van der Waals functional that was trained on molecules, solids and surfaces, with spin. DFT starts from a learned potential's guess (PET-MAD or PET-OMat) where that lies near the starting structure, and from the starting structure too where the guess goes far. A few collinear magnetic orders are tried wherever a moment survives, and the relaxation keeps the starting symmetry unless such an order lowers it. All this is at 0 K, for perfectly ordered crystals, without zero-point energy, spin–orbit coupling or a Hubbard U. VASP gives the energies, forces and stresses, and our own optimiser moves the atoms and the cell, with the stress corrected for the finite cutoff."}, "structure": {"cell": {"a": 7.105, "b": 4.199, "c": 5.486}, "sites": [["Y", "4c", 0.1795, 0.25, 0.1358], ["Ni", "4c", 0.0373, 0.25, 0.6286]], "relaxed_in": "BEEF-vdW", "starting_structure": "a measured one from the Crystallography Open Database", "before_relaxation": {"space_group": "Pnma", "cell": {"a": 7.156, "b": 4.124, "c": 5.515}, "sites": [["Y", "4c", 0.1798, 0.25, 0.1325], ["Ni", "4c", 0.0357, 0.25, 0.6233]]}}, "values": {"volume_Å3_per_atom": 20.46, "density_g_per_cm3": 5.99, "formation_energy_eV_per_atom": -0.47, "band_gap_eV": 0.0, "magnetic_order": "none"}, "measured": ["Measured at an unlisted temperature: a = 7.156 Å, b = 4.124 Å and c = 5.515 Å (Klepp and Parthé, Acta Crystallographica B 36, 3093, 1980; COD 2106095). The relaxed volume is 0.6% larger. In the measured cell, the relaxed fractional coordinates put every atom within 0.04 Å of its measured place."], "notes_on_the_results": {"notes": ["Relaxed YNi: space group Pnma, 8 atoms in the primitive cell, 20.46 Å³ per atom, 5.99 g/cm³", "Neighbours: Y has 7 Ni at 2.89 to 2.96 Å and 6 Y (4 at 3.60 and 2 at 3.62 Å). Ni has 2 Ni at 2.58 Å (109° apart) and 7 Y at 2.89 to 2.96 Å.", "Formation energy: −0.470 eV per atom, from hcp Y (space group P6_3/mmc) and ferromagnetic fcc Ni (space group Fm-3m).", "Magnetism: no moments. No lower state came from starting with parallel or opposed spins.", "Band gap (BEEF-vdW): none, so it is a metal. The density of states at the Fermi level, averaged over about 0.1 eV, is 0.82 per eV per atom."]}, "run_times": {"this_calculation": ["VASP, BEEF-vdW single point, 9 runs (8 atoms): from 98 s (160 k-points, light settings) to 5.5 min (160 k-points, spin-polarised, light settings) on 16 vCPUs, summing to 35 min.", "The learned potential PET-OMat, finite-difference Hessian to precondition DFT's relaxation (8 atoms): 12 s on 4 vCPUs (AMD EPYC).", "VASP, BEEF-vdW relaxation (8 atoms, 120 k-points, 6 steps): 7.9 min on 16 vCPUs (Intel Xeon).", "VASP, BEEF-vdW single point with band energies (8 atoms, 280 k-points, bands at 150 k-points): 7.0 min on 16 vCPUs (AMD EPYC).", "Together these used 13 vCPU-hours."]}}